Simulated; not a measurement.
{"step": "TiCpCl3* → TiCl3* + (Cp)*", "covered_by": "Ti*, 26 in the cell, or 19.0 a nm²", "abbreviations": {"Cp": "cyclopentadienyl, C5H5"}, "face": "γ-TiAl(110)", "about": "Part of a network of reactions for the thermal atomic layer deposition of TiAl on itself. The slab was cut from the crystal at rev-vdW-DF2's lattice (a = 2.808, c = 4.064 Å), and is 8.4 Å thick, with its lowest 57% of atoms held and Al outermost. Its indices are those of the usual four-atom cell, whose a is √2 times that one. In rev-vdW-DF2 it had the lowest surface energy, by only 1 to 3%, of 8 endings of 5 low-index faces that aren't polar, each in its smallest cell, at chemical potentials midway between those of the film's equilibria with its two neighbouring solids. In rev-vdW-DF2's tests of this slab with Cl, CO and an adatom, a finer k-mesh than the energies' moved an energy of adsorption by up to 0.02 eV (1.3%), a wider cell (where the site was the same) by 0.02 eV (1.4%), and more held layers by 0.09 eV (6.0%), where the percentages are of those energies' mean size. The film is taken to be this form of the crystal, though it may grow in another, or be amorphous. The clean slab has no moment in rev-vdW-DF2, but r²SCAN+rVV10 has a magnetic state that is 5 meV an atom lower, which isn't used.", "method": "Plane-wave PAW DFT in our DFT code. rev-vdW-DF2 made the structures and vibrations, from starts that learned potentials proposed, and r²SCAN+rVV10, optB88-vdW and RPBE are single points on those structures. optB88-vdW is close kin to rev-vdW-DF2, so their agreement shows little. RPBE has no dispersion, so it binds large fragments too weakly, to the slab and to each other. A star marks what is adsorbed. Energies are electronic, with no zero-point energy unless they say so. PET-MAD ran with D3 dispersion. The slab is Al48Ti36, with its lowest 48 atoms held, in a cell of 1.37 nm² by 30 Å, with a dipole correction. Its k-mesh is 2×2 shifted for structures and 3×3 for energies, which are extrapolated from a Gaussian smearing of 0.2 eV. Each energy had a search for lower electronic states. rev-vdW-DF2's also tested for a magnet, and the other methods have spin only where it found one. In a bond or a structure the slab's atoms are marked (s) and the layer's (l), and z is from the slab's highest atom under the layer alone. Atoms count as bonded within 1.22 times the sum of their covalent radii plus 0.1 Å, and hollows of different stacking aren't told apart. Wavenumbers are with the slab held still, so by the reduced mass the stretch of a bond to one of its atoms is too low, by up to about half where that atom is much the lighter. The layer is held still too, so the stretch of a heavy atom's bond to one of its light atoms can be several times too low. The layer serves as the surface. Its atoms stay near their places in the lowest arrangement found in which all touch the slab, and none of the slab's moves by over about 1.8 Å. Each energy is taken against that layer alone. Whatever the equation names is added to the whole layer. Whether such a layer would form, or last at a process's temperature, isn't tested here. Each reactant and product is at its lowest found, in a cell of its own with the whole layer.", "the_layer_alone_in_rev-vdW-DF2": {"copies_by_their_bonds": {"Ti to 4 Al and 1 Ti": 12, "Ti to 1 Al": 10, "Ti to 2 Al": 4}, "contacts_of_bonding_length_between_copies": {"Ti–Ti": 82}}, "search": "The learned potential PET-MAD began 64 scans, and refined the lowest. Another search began from a low pose of TiCpCl3* that DFT had relaxed. DFT tried only the lowest few paths, and a lower one may exist. Moves between sites are taken to be faster than the step.", "known_errors": ["Against 15 barriers of small molecules on Ru, Rh, Ir and NiAl, derived from measurements (three are those of functionals that match molecular beams, one of them RPBE), the mean absolute error was 0.41 eV (46% of the mean size) in rev-vdW-DF2, 0.50 (55%) in r²SCAN+rVV10, 0.35 (39%) in optB88-vdW and 0.16 (18%) in RPBE. On average rev-vdW-DF2 put the 7 from the gas 0.56 eV (77%) too low, the 5 splittings on the surface 0.29 eV (31%) too low and the 3 recombinations 0.28 eV (22%) too high. In rev-vdW-DF2, 29 differences between them of over 0.2 eV (0.87 on average) were 58% off, and 86% had the right sign. So rev-vdW-DF2 missed our pass mark (0.2 eV and 25%, with differences under 50% off and 85% right in sign). RPBE met it. Trends between faces are barely tested. No measured case had a halogen, a precursor or a large ligand, or was on Mo or a silicide.", "In all 26 whole reactions that were checked against tabulated enthalpies (of metal halides, carbonyls and RuO₄), all four methods put the way from the gaseous precursor to the film too far uphill, by a mean 1.6 to 1.9 eV a molecule (47% to 57% of the mean size). Their spread doesn't show this error, and how it's shared among the steps is unknown.", "That check is of clean faces. Among spectators only two values were checked, water's binding among O on Ru and CO's barrier to burning among O on Rh (with 0.44 of a layer, against the measured 0.5), and the mean absolute error was 0.18 eV (20% of the mean size) in rev-vdW-DF2, 0.33 (37%) in r²SCAN+rVV10, 0.18 (21%) in optB88-vdW and 0.27 (30%) in RPBE. These are too few for a pass.", "A lower arrangement may exist. A fragment that is no step's reactant has seldom had such a start.", "Of 161 random states and tops on covered faces, a search twice as long from another seed found one lower by over 0.1 eV for 29 (18%), by 1.12 eV at most, and only a higher one for 25. It found one for 1 of the 2 that had none.", "In 14 random cases with no spin in the narrower cells, VASP's r²SCAN+rVV10 gave the saddles' heights over their two ends within 0.008 eV of this program's on average (1.0% of their mean size), and 0.04 eV at worst."], "outcome": "On the lowest proposed path DFT couldn't converge this step's saddle, so the barrier is only an estimate, which may be too high or too low. The top is no stationary point: DFT relaxed it with its reacting coordinates held where PET-MAD's path was highest, and with springs on any other bond within the adsorbate that was about to part. ", "top_above_the_reactants_eV": {"clean": {"rev-vdW-DF2": 1.01, "r²SCAN+rVV10": 1.1, "optB88-vdW": 1.12, "RPBE": 1.66}}, "top_above_the_free_molecule_eV": {"clean": {"rev-vdW-DF2": 0.08, "r²SCAN+rVV10": 0.19, "optB88-vdW": 0.04, "RPBE": 1.45}}, "in_rev-vdW-DF2": {"apart": {"TiCpCl3*": "Ti to 4 Ti; C to 1 Ti (×2); Cl to 1 Ti; Cl to 2 Ti (×2)"}, "at_the_top": {"bonds_to_the_slab_Å": {"Ti1–Ti(l)": [2.68, 2.95, 3.16], "C4–Ti(l)": [2.67], "Cl12–Ti(l)": [2.44, 2.5], "Cl13–Ti(l)": [2.52, 2.57], "Cl14–Ti(l)": [2.44, 2.63, 2.64]}, "own_bonds_Å": {"Ti1–C2": 2.38, "Ti1–C4": 2.28, "C2–C4": 1.44, "Ti1–C6": 2.33, "C4–C6": 1.44, "Ti1–C8": 2.41, "C6–C8": 1.41, "Ti1–C10": 2.44, "C2–C10": 1.42, "C8–C10": 1.42, "Ti1–Cl12": 2.58, "Ti1–Cl13": 2.65, "Ti1–Cl14": 2.6}, "bader_charge_e": "not given, as its basins were doubtful", "work_function_eV": {"the_layer_alone": 3.67, "with_it": 3.59}, "wavenumbers_cm-1": "41 67 75 81 93 119 144 153 163 169 187 197 203 252 254 299 321 331 583 586 751 780 790 819 823 866 894 961 986 1041 1051 1105 1229 1323 1358 1408 1418 2952 3113 3129 3149 3154", "structure_Å": "Ti1 0.00 0.00 4.50; C2 -1.72 1.18 5.65; H3 -2.65 1.54 5.21; C4 -0.47 1.88 5.70; H5 -0.33 2.94 5.45; C6 0.42 1.08 6.51; H7 1.44 1.34 6.78; C8 -0.26 -0.10 6.89; H9 0.16 -0.91 7.47; C10 -1.57 -0.03 6.36; H11 -2.33 -0.80 6.47; Cl12 -1.62 -1.98 4.10; Cl13 1.75 -1.98 4.30; Cl14 2.27 1.24 4.20; Ti(l) 2.13 -0.50 2.22; Ti(l) -1.71 -0.44 2.13; Ti(l) 0.11 2.30 3.13; Ti(l) -1.55 -3.30 2.06; Ti(l) 1.97 -3.30 2.17; Ti(l) 2.58 2.35 2.05"}}, "notes": ["TiCpCl3* is bound differently on the clean face (Cl to 1 Al (×2)), so the two faces' values are of unlike states.", "On the clean face, the saddle's mode hardly changes the reacting Ti–C distance, so it's mainly another motion, such as a turn, a slide or an approach to the slab.", "The two faces' tops are bound in unlike ways, so their difference includes a change of path."], "doubts": ["Some of these results are doubtful; see the notes after them."], "notes_on_the_results": {"doubts": ["TiCpCl3* moves distant atoms of the slab or the layer by up to 0.7 Å, so its energy may include a change of the face itself.", "In rev-vdW-DF2 4 of 5 starts of TiCpCl3* didn't stay as they were. The lowest of those became TiCpCl* + 2 Cl*, 1.72 eV below the given state, which may be short-lived.", "On PET-MAD 87 of 112 starts of TiCpCl3* broke up, so it may split as it lands. Its state is only the lowest that stayed whole.", "TiCpCl3* on the clean face has a moment, but r²SCAN+rVV10 would make the whole slab a magnet. So that method ran without spin, and its energy includes rev-vdW-DF2's change with spin, of -0.10 eV.", "TiCpCl3* on the clean face has a moment in RPBE that differs from rev-vdW-DF2's by over 2 μB, so that energy may include the slab's own magnetism.", "The top moves distant atoms of the slab or the layer by up to 0.62 Å, so its energy may include a change of the face itself.", "The clean face's top has a moment, but r²SCAN+rVV10 would make the whole slab a magnet. So that method ran without spin, and its energy includes rev-vdW-DF2's change with spin, of -0.01 eV.", "The clean face's top has a moment in RPBE that differs from rev-vdW-DF2's by over 2 μB, so that energy may include the slab's own magnetism."]}, "run_times": ["a search for a fragment's layers with the learned potential PET-MAD (112 atoms): 2,841 s on 16 vCPUs (AMD EPYC).", "anneals by molecular dynamics, and relaxations with a learned potential, and not DFT (110 atoms): 113 s on one shared H100.", "relaxations with a learned potential, and not DFT (110 atoms): 1 s on one shared H100.", "rev-vdW-DF2 relaxation of a slab in our DFT code, 2 runs (110 atoms): 213 to 293 s each on 16 vCPUs (AMD EPYC, Intel Xeon).", "rev-vdW-DF2 single point on a slab in our DFT code, with a search for lower electronic states, 3 runs (110 atoms): 38 to 640 s each on 16 vCPUs (AMD EPYC).", "a search for a fragment's poses with the learned potential PET-MAD (124 atoms): 2,460 s on 16 vCPUs (AMD EPYC).", "a search for a step's saddles with the learned potential PET-MAD, 2 runs (124 atoms): 1,441 to 5,963 s each on 16 vCPUs (AMD EPYC).", "rev-vdW-DF2 search for a saddle and its ends in our DFT code, with the learned potential PET-MAD choosing the steps (124 atoms): 15,852 s on 16 vCPUs (Intel Xeon).", "r²SCAN+rVV10 single point on a slab in our DFT code, with a search for lower electronic states, 2 runs (110 to 124 atoms): 422 to 706 s each on 16 vCPUs (Intel Xeon).", "optB88-vdW single point on a slab in our DFT code, with a search for lower electronic states, 2 runs (110 to 124 atoms): 175 to 238 s each on 16 vCPUs (Intel Xeon).", "RPBE single point on a slab in our DFT code, with a search for lower electronic states, 2 runs (110 to 124 atoms): 66 to 250 s each on 16 vCPUs (AMD EPYC, Intel Xeon).", "rev-vdW-DF2 single point on a slab in our DFT code, with a search for lower electronic states (124 atoms): 462 s on 32 vCPUs (Intel Xeon).", "rev-vdW-DF2 force constants of an adsorbate by finite differences in our DFT code, 3 runs (124 atoms): 1,563 to 2,022 s each on 16 vCPUs (Intel Xeon)."]}